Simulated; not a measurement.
{"material": "P2₁/m TaSe₃(001) on P4₁32 Mo₃Al₂C(110)", "family": "joints between two conductors", "design": {"substrate": "Mo3Al2C", "film": "TaSe3", "fit": 1}, "method": "One abrupt interface between two stoichiometric slabs in vacuum, at 0 K, with the film strained to the substrate. Each crystal was relaxed beforehand in r²SCAN+rVV10 in VASP. The learned potential PET-MAD ranked its faces and endings, and with D3 chose the arrangement, and but for a ferromagnet set the film's thinning and inner displacements and each slab's far face, which DFT holds as they are. r²SCAN+rVV10 in our DFT code (PAW, 480 eV, dipole correction) relaxed up to 6 Å on each side of the interface, and the same atoms of each slab alone, for up to three pairs of endings. The values are those of the pair with the highest work of separation less what its two cuts cost in the potential.", "check_against_measurements": {"summary": "The works were compared with published values for 30 pairs. The 6 pairs of solid elements, whose values rest on estimated surface energies, were 0.27 J/m² off (root mean square), but the 24 of a metal on a carbide, nitride or boride, mostly measured as liquid drops and then raised by 28% (the median by which the solid metals' calculated surface energies exceed their liquids' measured surface tensions), were 1.3 J/m² too high on average, and their differences hardly beat predicting none (1.15 against 1.26 J/m²). The work functions of 41 faces, nearly all of elements, were 0.31 eV off, and 0.11 eV too low on average. Works between other compounds, and the distance, are unchecked. About a fifth of the library was added after this comparison: most of its magnets, ordered alloys and semimetals, every crystal of over 24 atoms, and those with Pr, Nd or a noble gas.", "properties": {"work of separation": {"bar": "missed, with an error in a change of 1.18 J/m², against a bar of 0.45 and 1.44 for predicting no change", "least_change_taken_as_resolved": "1.45 J/m²"}, "contact potential": {"bar": "missed, with an error in a change of 0.41 eV, against a bar of 0.30 and 0.82 for predicting no change", "least_change_taken_as_resolved": "0.45 eV"}}}, "known_limit": "Where a line on other endings gives only their values, their warnings weren't printed. Such an ending may have a field, charge in its bands, next to no gap or rearranged atoms, as about half of those in a test of junctions did.", "warnings": ["Nothing tests whether the two crystals would react, or whether this interface could be grown. Other faces, endings or oxygen contents can give very different values."], "substrate": {"formula": "Mo3Al2C", "space_group": "P4_132", "lattice_lengths_A": [6.846, 6.846, 6.846], "face": "(110)", "cells_in_the_ending": 1, "outer_planes_before_relaxing": "Mo₂Al₂, Mo₂Al₂ at 1.0 Å, Al₂C at 1.8 Å, Mo₂ at 2.1 Å", "bare_work_function_eV": 4.21}, "film": {"formula": "TaSe3", "space_group": "P2_1/m", "lattice_lengths_A": [9.876, 3.516, 10.539], "face": "(001)", "cells_in_the_ending": 1, "outer_planes_before_relaxing": "Se, Se₂ at 0.6 Å, Ta at 1.1 Å, Ta at 2.5 Å", "bare_work_function_eV": 5.67}, "fit": "2 cells of TaSe₃(001) on 1 of Mo₃Al₂C(110), with [010] along [001], in 66.3 Å² and 136 atoms; the film is strained by −2.0% and −2.6% in the plane and +2.9% along its normal", "values": {"work_of_separation_J_per_m2": 1.88, "shortest_distance_across_A": 2.43, "contact_potential_eV": 1.47}, "standard_errors": {}, "definitions": {"work_of_separation_J_per_m2": "The energy to part the interface into two relaxed slabs, with the film still strained.", "shortest_distance_across_A": "The shortest distance between an atom of the substrate and one of the film.", "contact_potential_eV": "The film's work function less the substrate's, on the bare faces that join."}, "search": ["the learned potential PET-MAD, with D3's dispersion, relaxed 30 placings of 3 pairs of endings, and has a work of separation of 1.89 J/m² for this one", "Mo₃Al₂C ends, before relaxing and in one cell of its face, in Mo₂Al₂, Mo₂Al₂ at 1.0 Å, Al₂C at 1.8 Å, Mo₂ at 2.1 Å", "TaSe₃ ends, before relaxing and in one cell of its face, in Se, Se₂ at 0.6 Å, Ta at 1.1 Å, Ta at 2.5 Å"], "other_endings": ["in the same DFT with Mo₃Al₂C ending in Mo₂Al₂, Al₂C at 0.8 Å, Mo₂ at 1.2 Å, Mo at 1.6 Å, which ranks 0.19 J/m² behind: contact potential +1.25 eV and work of separation 1.54 J/m²", "in the same DFT with Mo₃Al₂C ending in Al₂C, Mo₂ at 0.4 Å, Mo at 0.7 Å, Mo₂C₂ at 1.2 Å, which ranks 0.49 J/m² behind: contact potential +1.20 eV and work of separation 1.39 J/m²"], "bonding": "shortest distance across 2.43 Å (Se–Al, the film's atom first); contacts within 1.17 times their covalent radii and 0.7 Å of both atoms' shortest: Se–Al 4.5 per nm² at 2.43–2.55 Å, Se–Mo 13.6 per nm² at 2.55–2.93 Å, Ta–Al 1.5 per nm² at 2.83 Å", "structure": {"cell_A": [[6.846, 0.0, 0.0], [0.0, 9.682, 0.0], [0.0, 0.0, 48.0]], "symbols": "Al Al C Mo Mo Mo Mo Mo C C Mo Mo Mo Al Al C Al Al Mo Mo Mo Mo Al Al Al Al C Mo Mo Mo Mo Mo C C Mo Mo Mo Al Al C Al Al Mo Mo Mo Mo Al Al Al Al C Mo Mo Mo Mo Mo C C Mo Mo Mo Al Al C Al Al Mo Mo Mo Mo Al Al Se Se Se Ta Ta Se Se Se Se Se Se Ta Ta Se Se Se Se Se Se Ta Ta Se Se Se Se Se Se Ta Ta Se Se Se Se Se Se Ta Ta Se Se Se Se Se Se Ta Ta Se Se Se Se Se Se Ta Ta Se Se Se Se Se Se Ta Ta Se Se Se", "substrate_atoms": 72, "positions_from_the_learned_potential_A": [[1.24, 4.09, 6.81], [3.89, 8.02, 6.81], [5.99, 1.21, 6.83], [5.52, 3.25, 7.41], [6.46, 8.86, 7.42], [5.99, 6.05, 7.66], [0.73, 1.68, 8.05], [4.4, 0.74, 8.05], [4.22, 4.79, 7.87], [0.92, 7.32, 7.87], [2.57, 6.05, 8.32], [2.01, 8.87, 8.84], [3.13, 3.22, 8.84], [4.65, 7.91, 9.21], [0.49, 4.2, 9.21], [2.56, 1.21, 9.04], [6.38, 9.68, 9.91], [5.6, 2.43, 9.91], [0.32, 6.89, 10.0], [4.81, 5.23, 10.0], [3.74, 0.43, 10.76], [1.39, 2.0, 10.75], [2.95, 7.25, 10.94], [2.19, 4.85, 10.94], [1.27, 9.02, 11.61], [3.87, 3.08, 11.61], [5.99, 6.05, 11.58], [5.47, 8.1, 11.96], [6.51, 4.0, 11.96], [5.99, 1.21, 12.33], [0.86, 6.52, 12.8], [4.28, 5.58, 12.8], [4.28, 0.0, 12.8], [0.86, 2.42, 12.8], [2.57, 1.21, 13.27], [2.04, 4.0, 13.64], [3.09, 8.1, 13.64], [4.68, 3.07, 14.01], [0.46, 9.04, 14.01], [2.57, 6.05, 14.01], [6.39, 4.84, 14.66], [5.59, 7.26, 14.66], [0.33, 2.05, 14.85], [4.8, 0.37, 14.85], [3.75, 5.21, 15.59], [1.37, 6.88, 15.57], [2.96, 2.42, 15.77], [2.19, 0.0, 15.74], [1.26, 4.19, 16.4], [3.91, 7.93, 16.45], [5.99, 1.18, 16.44], [5.46, 3.23, 16.77], [6.51, 8.84, 16.83], [5.9, 6.05, 17.13], [0.85, 1.66, 17.64], [4.25, 0.78, 17.65], [4.31, 4.79, 17.69], [0.87, 7.18, 17.54], [2.65, 6.05, 18.07], [2.07, 8.83, 18.24], [3.08, 3.23, 18.41], [4.58, 7.95, 18.99], [0.36, 4.13, 18.77], [2.46, 1.17, 18.89], [6.47, 9.67, 19.63], [5.54, 2.45, 19.68], [0.16, 6.94, 19.44], [4.89, 5.22, 19.7], [3.77, 0.6, 20.37], [1.45, 2.21, 20.47], [2.36, 7.87, 20.59], [2.11, 4.82, 20.37], [5.07, 0.54, 41.19], [5.08, 3.63, 40.32], [3.37, 6.44, 39.98], [3.37, 1.71, 39.69], [5.08, 5.46, 38.26], [5.08, 0.71, 38.01], [3.37, 7.38, 37.71], [3.37, 3.6, 37.57], [5.08, 5.37, 35.51], [5.08, 1.61, 35.41], [3.37, 8.18, 35.04], [3.37, 3.52, 34.81], [5.08, 7.22, 33.33], [5.08, 2.48, 33.1], [3.37, 5.29, 32.75], [3.36, 8.85, 32.19], [5.08, 6.83, 30.51], [5.08, 0.71, 29.95], [3.37, 3.52, 29.6], [3.37, 8.47, 29.38], [5.08, 2.49, 27.89], [5.08, 7.5, 27.68], [3.36, 4.4, 27.29], [3.37, 0.63, 27.2], [5.08, 2.38, 25.13], [5.07, 8.36, 25.16], [3.36, 5.29, 24.8], [3.37, 0.49, 24.33], [5.14, 4.44, 23.13], [5.07, 9.24, 22.53], [3.47, 2.49, 22.32], [3.57, 6.02, 21.89], [1.65, 0.54, 41.19], [1.65, 3.63, 40.32], [6.79, 6.44, 39.98], [6.79, 1.71, 39.69], [1.65, 5.46, 38.26], [1.66, 0.71, 38.01], [6.79, 7.38, 37.71], [6.79, 3.6, 37.57], [1.65, 5.37, 35.51], [1.65, 1.61, 35.41], [6.79, 8.18, 35.04], [6.79, 3.52, 34.81], [1.65, 7.22, 33.33], [1.66, 2.48, 33.1], [6.79, 5.29, 32.75], [6.79, 8.85, 32.19], [1.66, 6.83, 30.51], [1.65, 0.71, 29.95], [6.79, 3.52, 29.6], [6.79, 8.47, 29.38], [1.65, 2.49, 27.89], [1.66, 7.5, 27.68], [6.79, 4.4, 27.29], [6.79, 0.63, 27.2], [1.66, 2.37, 25.07], [1.65, 8.38, 24.94], [6.84, 5.36, 24.79], [6.78, 0.49, 24.35], [1.66, 4.32, 23.09], [1.69, 0.01, 22.18], [6.73, 2.52, 22.45], [6.81, 5.97, 21.81]], "relaxed_positions_A": [[1.24, 4.09, 6.81], [3.89, 8.02, 6.81], [5.99, 1.21, 6.83], [5.52, 3.25, 7.41], [6.46, 8.86, 7.42], [5.99, 6.05, 7.66], [0.73, 1.68, 8.05], [4.4, 0.74, 8.05], [4.22, 4.79, 7.87], [0.92, 7.32, 7.87], [2.57, 6.05, 8.32], [2.01, 8.87, 8.84], [3.13, 3.22, 8.84], [4.65, 7.91, 9.21], [0.49, 4.2, 9.21], [2.56, 1.21, 9.04], [6.38, 9.68, 9.91], [5.6, 2.43, 9.91], [0.32, 6.89, 10.0], [4.81, 5.23, 10.0], [3.74, 0.43, 10.76], [1.39, 2.0, 10.75], [2.95, 7.25, 10.94], [2.19, 4.85, 10.94], [1.27, 9.02, 11.61], [3.87, 3.08, 11.61], [5.99, 6.05, 11.58], [5.47, 8.1, 11.96], [6.51, 4.0, 11.96], [5.99, 1.21, 12.33], [0.86, 6.52, 12.8], [4.28, 5.58, 12.8], [4.28, 0.0, 12.8], [0.86, 2.42, 12.8], [2.57, 1.21, 13.27], [2.04, 4.0, 13.64], [3.09, 8.1, 13.64], [4.68, 3.07, 14.01], [0.46, 9.04, 14.01], [2.57, 6.05, 14.01], [6.39, 4.84, 14.66], [5.59, 7.26, 14.66], [0.33, 2.05, 14.85], [4.8, 0.37, 14.85], [3.71, 5.17, 15.65], [1.39, 6.89, 15.59], [2.96, 2.42, 15.77], [2.18, -0.01, 15.75], [1.24, 4.19, 16.42], [3.91, 7.93, 16.47], [5.99, 1.15, 16.44], [5.46, 3.18, 16.74], [6.49, 8.82, 16.87], [5.87, 6.08, 17.15], [0.8, 1.67, 17.68], [4.29, 0.76, 17.71], [4.37, 4.77, 17.76], [0.88, 7.15, 17.6], [2.69, 6.07, 18.13], [2.05, 8.82, 18.25], [3.06, 3.28, 18.34], [4.54, 7.94, 19.01], [0.32, 4.12, 18.77], [2.47, 1.2, 18.85], [6.45, 9.67, 19.62], [5.5, 2.49, 19.76], [0.1, 6.9, 19.46], [4.9, 5.24, 19.83], [3.69, 0.65, 20.42], [1.47, 2.13, 20.48], [2.3, 7.86, 20.63], [2.12, 4.75, 20.38], [5.03, 0.55, 41.21], [5.04, 3.64, 40.34], [3.33, 6.45, 40.0], [3.33, 1.72, 39.71], [5.04, 5.47, 38.28], [5.04, 0.72, 38.03], [3.33, 7.39, 37.73], [3.33, 3.61, 37.59], [5.04, 5.38, 35.53], [5.04, 1.62, 35.43], [3.33, 8.19, 35.06], [3.33, 3.53, 34.83], [5.04, 7.23, 33.35], [5.04, 2.49, 33.12], [3.33, 5.3, 32.77], [3.33, 8.86, 32.21], [5.04, 6.84, 30.53], [5.04, 0.72, 29.97], [3.33, 3.53, 29.62], [3.33, 8.48, 29.4], [5.04, 2.5, 27.91], [5.04, 7.51, 27.7], [3.33, 4.41, 27.31], [3.33, 0.64, 27.22], [5.05, 2.36, 25.14], [5.03, 8.3, 25.2], [3.34, 5.25, 24.79], [3.35, 0.47, 24.41], [5.1, 4.37, 23.08], [5.03, 9.22, 22.58], [3.44, 2.44, 22.39], [3.53, 6.02, 21.91], [1.61, 0.55, 41.21], [1.62, 3.64, 40.34], [6.75, 6.45, 40.0], [6.75, 1.72, 39.71], [1.62, 5.47, 38.28], [1.62, 0.72, 38.03], [6.75, 7.39, 37.73], [6.75, 3.61, 37.59], [1.62, 5.38, 35.53], [1.62, 1.62, 35.43], [6.75, 8.19, 35.06], [6.75, 3.53, 34.83], [1.62, 7.23, 33.35], [1.62, 2.49, 33.12], [6.75, 5.3, 32.77], [6.75, 8.86, 32.21], [1.62, 6.84, 30.53], [1.62, 0.72, 29.97], [6.75, 3.53, 29.62], [6.75, 8.48, 29.4], [1.62, 2.5, 27.91], [1.62, 7.51, 27.7], [6.75, 4.41, 27.31], [6.75, 0.64, 27.22], [1.62, 2.35, 25.13], [1.61, 8.34, 25.01], [6.79, 5.3, 24.78], [6.74, 0.47, 24.41], [1.63, 4.27, 23.12], [1.68, -0.11, 22.35], [6.74, 2.45, 22.47], [6.81, 5.93, 21.85]], "largest_force_eV_per_A": 0.055}, "run_times": ["structure search with the learned potential PET-MAD and D3 (136 atoms): 434 s on 16 vCPUs (AMD EPYC).", "r²SCAN+rVV10 relaxation of a slab in our DFT code, 7 runs (64 to 136 atoms): 56 to 768 s each on 16 vCPUs (AMD EPYC, Intel Xeon).", "r²SCAN+rVV10 single point of a slab in our DFT code, 7 runs (64 to 136 atoms): 62 to 662 s each on 16 vCPUs (AMD EPYC, Intel Xeon)."]}